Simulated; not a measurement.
{"formula": "CsRbInCl3", "space_group": "C2/m", "property": "effective masses", "method": {"name": "r²SCAN+rVV10 without spin–orbit coupling or phonons, as the bare bands' conductivity masses, averaged over each edge's carriers at 300 K", "program": "The DFT code and BoltzTraP2 26.3.1", "known_error": "In our tests against HSE06 with spin–orbit coupling, r²SCAN's mean masses were 8% off for the electrons of 12 semiconductors and 13% off for the holes of nine, which were mostly too light."}, "notes": ["A carrier's mass is the harmonic mean over directions.", "The distance to the next band is the least at one k-point, among the states within 0.1 eV of the edge.", "Spin–orbit coupling on its heavy atoms can change the masses markedly.", "Values are capped at 50 mₑ. A heavier mass is only rough, and the interpolation's noise can make it far too light.", "Coordinates of k are in the reciprocal axes of the conventional cell.", "The remaining notes are on the crystal's structure and ground state.", "The gap of a halide in r²SCAN+rVV10 is typically 25 to 35% too narrow, by our tests."], "structure": {"cell": {"a": 19.376, "b": 4.831, "c": 9.745, "beta": 108.19}, "sites": [["Cs", "4i", 0.1575, 0, 0.07], ["Rb", "4i", 0.1546, 0, 0.5491], ["In", "4i", 0.4933, 0, 0.6701], ["Cl", "4i", 0.0073, 0, 0.188], ["Cl", "4i", 0.3264, 0, 0.6679], ["Cl", "4i", 0.3512, 0, 0.2089]], "relaxed_in": "r²SCAN+rVV10", "starting_structure": "a calculated one from the Alexandria database"}, "values": {"electron_mass_mₑ": 0.85, "electron_masses_by_direction_mₑ": {"along b": 0.43, "along c": 0.84, "normal to the bc plane": "over 50"}, "electron_density_of_states_mass_mₑ": 1.8, "effective_density_of_conduction_states_at_300_K_per_cm3": 5.9e+19, "conduction_bottom_at": "zone-boundary point k = (1, 0, 0)", "distance_to_the_next_conduction_band_eV": 0.97, "hole_mass_mₑ": 2.6, "hole_masses_by_direction_mₑ": {"along b": 1.6, "along c": 1.8, "normal to the bc plane": "over 50"}, "hole_density_of_states_mass_mₑ": 3.8, "effective_density_of_valence_states_at_300_K_per_cm3": 1.9e+20, "valence_top_at": "zone-boundary point k = (0.5, 0.5, 0)", "distance_to_the_next_valence_band_eV": 1.75}, "ground_state": {"method": "r²SCAN+rVV10", "program": "dft", "energy_above_hull_meV_per_atom": 105, "magnetic_order": "none"}, "notes_on_the_results": {"notes": ["Electrons, whose edge lies at the zone-boundary point k = (1, 0, 0): 0.43 mₑ along b, 0.84 along c and 110 normal to the bc plane, with a harmonic mean of 0.85. Their density-of-states mass, with all bands and valleys, is 1.78 mₑ. At the edge's own wavevector, the next band lies 1.05 eV higher. Among the states within 0.1 eV of the edge, that vertical distance falls to about 0.97 eV.", "Holes, whose edge lies at the zone-boundary point k = (0.5, 0.5, 0): 1.61 mₑ along b, 1.83 along c and 400 normal to the bc plane, with a harmonic mean of 2.57. Their density-of-states mass, with all bands and valleys, is 3.83 mₑ. At the edge's own wavevector, the next band lies 1.90 eV lower. Among the states within 0.1 eV of the edge, that vertical distance falls to about 1.75 eV."]}, "run_times": {"this_property": ["r²SCAN+rVV10 single point with band energies, 5 runs (12 atoms, 24 k-points): from 13 s (bands at 40 k-points) to 49 s (bands at 320 k-points) on 16 vCPUs (Intel Xeon), summing to 2.0 min.", "r²SCAN+rVV10 single point with band energies (12 atoms, 24 k-points, bands at 1 k-point): 14 s on 4 vCPUs (Intel Xeon).", "BoltzTraP2, band interpolation and Boltzmann transport (12 atoms, 2 bands, 525 irreducible k-points): 5 s on 4 vCPUs (AMD EPYC).", "Together these used 33 vCPU-minutes."]}}